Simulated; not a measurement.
{"formula": "Cs4HI2Br", "space_group": "P2/m", "property": "spin–orbit splittings at the band edges", "method": {"name": "r²SCAN with spin–orbit coupling", "program": "dft", "known_error": "In our tests on 11 semiconductors with no atom heavier than tellurium, r²SCAN's split-off energies were typically 5% under the measured ones (in Carrier and Wei, arXiv:cond-mat/0403409), while its gaps are usually too narrow, and its spin splittings have had only one test against measurement (Sakano et al., arXiv:1205.3005)."}, "notes": ["The bands, and so the gap, were made self-consistent with spin–orbit coupling, with no atom moved.", "The crystal has an inversion, which with time reversal keeps every level twofold, so no band's spins are split.", "Coordinates of k are in the reciprocal axes of the conventional cell.", "The remaining notes are on the crystal's structure and ground state.", "The gap in r²SCAN+rVV10 is typically 20 to 30% too narrow, by our tests."], "values": {"r²SCAN_gap_without_the_coupling_eV": 3.55, "r²SCAN_gap_with_the_coupling_eV": 3.55, "valence_top_at": "zone-boundary point k = (0.5, 0.5, 0)", "conduction_bottom_at": "Γ", "valence_spin_splitting_meV": 0, "valence_spin_splitting_coefficient_α_eV_Å": 0, "conduction_spin_splitting_meV": 0, "conduction_spin_splitting_coefficient_α_eV_Å": 0}, "structure": {"cell": {"a": 8.895, "b": 5.139, "c": 8.941, "beta": 109.24}, "sites": [["Cs", "2m", 0.2446, 0, 0.7797], ["Cs", "2n", 0.2274, 0.5, 0.2157], ["H", "1a", 0, 0, 0], ["I", "1f", 0, 0.5, 0.5], ["I", "1g", 0.5, 0, 0.5], ["Br", "1e", 0.5, 0.5, 0]], "relaxed_in": "r²SCAN+rVV10", "starting_structure": "a calculated one from the Alexandria database"}, "ground_state": {"method": "r²SCAN+rVV10", "program": "dft", "energy_above_hull_meV_per_atom": 61, "magnetic_order": "none"}, "notes_on_the_results": {"notes": ["Without the coupling, neither edge is a threefold level that lies clear of the other bands, so no split-off energy is given."]}, "run_times": {"this_property": ["r²SCAN single point, 2 runs (8 atoms): 19 s (32 k-points) and 28 s (120 k-points) on 4 vCPUs (Intel Xeon).", "r²SCAN single point with band energies, 2 runs (8 atoms, 32 k-points): 16 s (bands at 20 k-points) and 49 s (bands at 47 k-points) on 4 vCPUs (Intel Xeon).", "r²SCAN+SOC single point with band energies (8 atoms, 32 k-points, with a search for the band edges over many further k-points): 14 s on 16 vCPUs (Intel Xeon).", "Together these used 11 vCPU-minutes."]}}